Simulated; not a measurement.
{"formula": "Rb7GdFe6O2(PO4)8", "space_group": "P-1", "property": "electronic permittivity and Born charges", "method": {"name": "HSE06 perturbation theory, with the ions held, on the structure from r²SCAN+U (U = 2.5 eV on Fe), in its magnetic order and averaged over that order's domains", "program": "dft", "known_error": "In our tests of HSE06 on 15 magnetic insulators, beside four in which it gave no value or didn't finish, the electronic permittivity was typically 6% from the measured one, and no crystal's mean error was much over 10%, except in two compounds of Eu, whose values were 20 and 51% too high."}, "notes": ["The indices and the reflectance, at normal incidence, hold well below the gap and above the vibrations, and the polarisability is by Clausius and Mossotti's relation. A single permittivity is a mean over directions, and the single index and the reflectance follow from the mean electronic permittivity. The principal indices are listed lowest first, and the birefringence is their spread.", "Tensors have x along a and y in the plane of a and b, and a Born tensor is that of the atom at its site's listed position, with a row for each direction of the field. An element's sites are numbered in the structure's order.", "The structure's stability wasn't tested in HSE06.", "The remaining notes are on the crystal's structure and ground state.", "In our tests on oxides, the gap in r²SCAN with a U missed measured ones by 0.5 eV on average, and was about as often too wide as too narrow.", "r²SCAN+U can choose the wrong magnetic order, or give one to a crystal that really has none."], "caution": "The crystal's structure or ground state is in some doubt; see the notes after the results.", "values": {"electronic_permittivity": 2.87, "refractive_index": 1.69, "principal_refractive_indices": [1.668, 1.692, 1.719], "birefringence": 0.051, "reflectance_below_the_gap": 0.066, "electronic_polarisability_Å3_per_formula_unit": 75.8, "electronic_permittivity_tensor": [[2.87, 0, 0.08], [0, 2.86, -0.03], [0.08, -0.03, 2.86]], "born_charges_e": [{"site": "Rb1", "mean": 1.27, "tensor": [[1.7, 0.06, -0.05], [0.06, 1.11, 0.15], [-0.05, 0.19, 1.0]]}, {"site": "Rb2", "mean": 1.32, "tensor": [[1.34, -0.05, -0.04], [-0.01, 1.36, 0.03], [-0.05, 0.05, 1.26]]}, {"site": "Rb3", "mean": 1.3, "tensor": [[1.3, 0.02, 0.03], [-0.02, 1.4, -0.07], [0.04, -0.08, 1.19]]}, {"site": "Rb4", "mean": 1.25, "tensor": [[1.19, -0.08, -0.06], [-0.08, 1.09, 0.18], [-0.03, 0.19, 1.47]]}, {"site": "Gd", "mean": 4.25, "tensor": [[4.65, 0.06, -0.08], [-0.06, 4.04, 0.57], [-0.14, -0.34, 4.05]]}, {"site": "Fe1", "mean": 3.31, "tensor": [[3.11, -0.13, 0.59], [-0.19, 3.32, -0.77], [0.78, -0.56, 3.5]]}, {"site": "Fe2", "mean": 3.64, "tensor": [[3.77, 0.65, 0.08], [0.13, 3.72, 0.48], [0.35, 0.1, 3.43]]}, {"site": "Fe3", "mean": 3.35, "tensor": [[3.39, -0.06, 0.36], [0.21, 3.31, -0.48], [0.13, 0.03, 3.34]]}, {"site": "P1", "mean": 3.79, "tensor": [[4.17, 0.66, 0.33], [0.66, 3.9, 0.26], [0.14, 0.91, 3.31]]}, {"site": "P2", "mean": 3.97, "tensor": [[3.7, -0.36, 0.88], [0.19, 3.89, -0.08], [-0.06, -0.5, 4.33]]}, {"site": "P3", "mean": 3.77, "tensor": [[3.45, -0.12, -0.54], [-0.06, 4.44, -0.17], [-0.27, -1.02, 3.43]]}, {"site": "P4", "mean": 3.49, "tensor": [[3.31, -0.86, -0.52], [-0.52, 3.61, 0.49], [-0.24, 0.92, 3.54]]}, {"site": "O1", "mean": -1.89, "tensor": [[-1.54, 0.17, 0.18], [0.34, -2.03, -0.93], [0.32, -0.92, -2.09]]}, {"site": "O2", "mean": -2.02, "tensor": [[-3.21, -0.88, -0.31], [-1.03, -1.68, -0.3], [-0.46, -0.39, -1.17]]}, {"site": "O3", "mean": -1.9, "tensor": [[-1.96, -0.46, -0.96], [-0.47, -1.39, -0.46], [-0.69, -0.49, -2.34]]}, {"site": "O4", "mean": -1.87, "tensor": [[-1.51, -0.92, -0.04], [-0.62, -2.85, 0.34], [-0.24, -0.21, -1.24]]}, {"site": "O5", "mean": -2.04, "tensor": [[-3.19, 0.91, -0.49], [0.66, -1.52, 0.12], [-0.35, 0.3, -1.4]]}, {"site": "O6", "mean": -1.96, "tensor": [[-1.87, -0.56, 0.83], [-0.44, -1.86, 0.45], [0.79, 0.72, -2.15]]}, {"site": "O7", "mean": -2.05, "tensor": [[-1.6, 0.36, -0.58], [0.23, -2.56, 0.77], [-0.55, 1.0, -1.99]]}, {"site": "O8", "mean": -1.87, "tensor": [[-1.44, 0.18, -0.06], [0.21, -1.8, 1.08], [-0.07, 0.9, -2.37]]}, {"site": "O9", "mean": -1.86, "tensor": [[-1.54, 0.82, 0.16], [1.01, -3.04, -0.29], [-0.03, 0.12, -1.0]]}, {"site": "O10", "mean": -1.66, "tensor": [[-1.35, 0.34, 0.11], [0.29, -1.27, -0.38], [-0.21, -0.36, -2.37]]}, {"site": "O11", "mean": -1.68, "tensor": [[-1.45, 0.43, 0.16], [0.15, -2.22, 0.13], [0.14, -0.09, -1.38]]}, {"site": "O12", "mean": -1.89, "tensor": [[-1.28, 0.1, 0.05], [-0.01, -1.37, 0.38], [0.41, 0.46, -3.01]]}, {"site": "O13", "mean": -1.99, "tensor": [[-1.76, 0.86, 1.04], [0.77, -1.92, -1.08], [0.87, -1.04, -2.3]]}, {"site": "O14", "mean": -1.67, "tensor": [[-2.29, 0.2, 0.23], [0.37, -1.56, -0.23], [0.29, -0.26, -1.17]]}, {"site": "O15", "mean": -1.95, "tensor": [[-1.92, 0.13, -0.67], [0.08, -1.72, 0.66], [-0.66, 0.43, -2.2]]}, {"site": "O16", "mean": -1.91, "tensor": [[-1.99, -0.83, -0.79], [-0.88, -2.03, -0.67], [-0.64, -0.55, -1.72]]}, {"site": "O17", "mean": -1.76, "tensor": [[-2.02, -0.6, 0.1], [-0.96, -1.81, 0.16], [0.4, 0.41, -1.45]]}]}, "structure": {"cell": {"a": 9.302, "b": 9.922, "c": 10.036, "alpha": 91.93, "beta": 94.23, "gamma": 115.96}, "sites": [["Rb", "1a", 0, 0, 0], ["Rb", "2i", 0.1271, 0.9767, 0.3752], ["Rb", "2i", 0.1827, 0.44, 0.9054], ["Rb", "2i", 0.4248, 0.7911, 0.6578], ["Gd", "1g", 0, 0.5, 0.5], ["Fe", "2i", 0.3359, 0.0935, 0.754], ["Fe", "2i", 0.3426, 0.422, 0.2776], ["Fe", "2i", 0.3448, 0.8933, 0.0325], ["P", "2i", 0.0593, 0.7576, 0.7795], ["P", "2i", 0.2902, 0.3326, 0.572], ["P", "2i", 0.3029, 0.7319, 0.3053], ["P", "2i", 0.4088, 0.2309, 0.0382], ["O", "2i", 0.0789, 0.6273, 0.7104], ["O", "2i", 0.1159, 0.2674, 0.2247], ["O", "2i", 0.126, 0.7837, 0.9286], ["O", "2i", 0.1504, 0.9021, 0.705], ["O", "2i", 0.1636, 0.392, 0.5536], ["O", "2i", 0.2046, 0.7099, 0.4255], ["O", "2i", 0.215, 0.1754, 0.6268], ["O", "2i", 0.2403, 0.8036, 0.1968], ["O", "2i", 0.2842, 0.5793, 0.2465], ["O", "2i", 0.3155, 0.2167, 0.8993], ["O", "2i", 0.3206, 0.0849, 0.1081], ["O", "2i", 0.3455, 0.3122, 0.4335], ["O", "2i", 0.4067, 0.3651, 0.1174], ["O", "2i", 0.414, 0.7331, 0.9712], ["O", "2i", 0.4327, 0.0075, 0.8764], ["O", "2i", 0.4297, 0.4415, 0.6695], ["O", "2i", 0.4816, 0.8366, 0.3546]], "relaxed_in": "r²SCAN+U (U = 2.5 eV on Fe)", "starting_structure": "a calculated one from the Materials Project"}, "ground_state": {"method": "r²SCAN+U", "program": "dft", "energy_above_hull_meV_per_atom": 0, "magnetic_order": "ferrimagnetic", "kind_of_order_is_decided_in_this_method": false}, "notes_on_the_results": {"notes": ["The remaining notes are on the crystal's structure and ground state.", "The magnetic order is undecided, since the lowest states are too close to rank with confidence."]}, "run_times": {"this_property": ["HSE06 single point (56 atoms, 8 k-points, spin-polarised): 9.7 min on 16 vCPUs (Intel Xeon).", "HSE06 DFPT permittivity and Born charges with their ground state (56 atoms, 8 k-points, further k-points of its own for the field's response, spin-polarised): 19 min on 32 vCPUs (AMD EPYC).", "Together these used 13 vCPU-hours."]}}